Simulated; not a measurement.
{"formula": "ZrCu2Zn", "space_group": "F-43m", "property": "plasma frequency and Fermi velocity", "method": {"name": "r²SCAN", "program": "The DFT code and BoltzTraP2 26.3.1", "known_error": "In our tests on 28 metals, its plasma frequencies missed the measured ones by 13% in the median and were mostly too high, most of all in the magnets Fe and FeSn, at 1.7 and 2.6 times the measured."}, "notes": ["BoltzTraP2 interpolated the bands from 120 irreducible k-points. The sums over the Fermi surface are at 300 K, without spin–orbit coupling. The plasma frequency is Drude's, unscreened. All electrons are taken to have one mean free path λ, which isn't calculated. Correlations that make electrons heavier are left out."], "structure": {"cell": {"a": 6.162}, "sites": [["Zr", "4a", 0, 0, 0], ["Cu", "4b", 0.5, 0.5, 0.5], ["Cu", "4c", 0.25, 0.25, 0.25], ["Zn", "4d", 0.75, 0.75, 0.75]], "relaxed_in": "r²SCAN", "starting_structure": "a calculated one from the Alexandria database"}, "values": {"plasma_frequency_eV": 4.07, "rms_fermi_velocity_1e5_m_per_s": 5.3, "resistivity_times_mean_free_path_1e-16_ohm_m2": 16.3}, "ground_state": {"method": "r²SCAN", "program": "dft", "energy_above_hull_meV_per_atom": 80, "magnetic_order": "none"}, "notes_on_the_results": {"notes": ["On their own k-mesh, these sums have 0.33 states per eV and atom at the Fermi level.", "The remaining notes are on the crystal's structure and ground state.", "The crystal lies 80 meV per atom above another structure of this formula, a measured one (COD 1524552) in space group Fm-3m."]}, "run_times": {"this_property": ["r²SCAN single point with band energies, 3 runs (4 atoms, 9×9×9 k-mesh): from 8 s (bands at 56 k-points) to 18 s (bands at 320 k-points) on 4 vCPUs (Intel Xeon), summing to 36 s.", "BoltzTraP2, band interpolation and Boltzmann transport, 2 runs (4 atoms, 4 bands): 8 s (56 irreducible k-points) and 11 s (120 irreducible k-points) on 4 vCPUs (Intel Xeon).", "Together these used 3.7 vCPU-minutes."]}}